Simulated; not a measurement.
{"formula": "BaRhPdSn2", "space_group": "P4/nmm", "property": "phonon-limited electrical resistivity", "method": {"name": "Harmonic phonons and their coupling to the electrons by linear response in r²SCAN, without spin–orbit coupling, and then the Boltzmann equation, whose result our own script scales to the converged plasma energy", "program": "dft", "known_error": "In our tests it gave 0.35 to 1.6 times the measured resistivities of 37 compounds, and typically 0.85 times."}, "notes": ["The mesh of phonons stands for a supercell 11 Å wide. The electrons' smearing of 0.4 eV, with which the phonons were calculated, can hide a weak charge-density wave. For the sums over the Fermi surface, the phonons and their coupling were interpolated onto a much denser mesh.", "The resistivity that is given without an axis is the inverse of the conductivity's mean over directions, the mean free path is a mean too, and the plasma energy a root mean square.", "Spin fluctuations are left out, and if they are strong here they would add to the resistivity.", "In our tests on 20 superconductors, λ in r²SCAN was typically 1.5 times the value inferred from experiment."], "values": {"resistivity_300K_microohm_cm": 26, "resistivity_by_axis_300K_microohm_cm": {"a": 21, "c": 44}, "resistivity_rise_300K_percent_per_K": 0.35, "resistivity_77K_microohm_cm": 5.3, "resistivity_of_8nm_wire_along_best_of_three_axes_300K_microohm_cm": 39, "current_weighted_mean_free_path_300K_nm": 8.3, "drude_lifetime_300K_fs": 12, "electronic_thermal_conductivity_by_wiedemann_franz_300K_W_per_m_K": 29, "plasma_energy_eV": 4.0, "plasma_energy_by_axis_eV": {"a": 4.4, "c": 3.0}, "root_mean_square_fermi_speed_1e6_m_per_s": 0.58, "states_of_both_spins_at_fermi_level_per_eV_per_atom": 0.43, "electron_phonon_coupling_lambda": 0.35, "transport_electron_phonon_coupling": 0.34, "phonon_energy_below_which_half_of_the_transport_coupling_lies_meV": 9.4, "phonon_energy_below_which_half_of_the_resistivity_at_77K_lies_meV": 8.6}, "structure": {"origin_choice": 2, "cell": {"a": 4.597, "c": 11.303}, "sites": [["Ba", "2c", 0.25, 0.25, 0.2464], ["Rh", "2a", 0.75, 0.25, 0], ["Pd", "2c", 0.25, 0.25, 0.6327], ["Sn", "2b", 0.75, 0.25, 0.5], ["Sn", "2c", 0.25, 0.25, 0.8828]], "relaxed_in": "r²SCAN", "starting_structure": "a calculated one from the Open Quantum Materials Database"}, "ground_state": {"method": "r²SCAN", "program": "dft", "energy_above_hull_meV_per_atom": 2, "magnetic_order": "none"}, "notes_on_the_results": {"notes": ["In μΩ cm, the resistivity is 1207 times the transport coupling, λ_tr, over the square of the plasma energy in eV, times 0.98 for how fully 300 K excites the phonons, and times 0.99 for the rest: the current favours the states that scatter least, and the bands change within kT of the Fermi level. The rise with temperature and the value at 77 K are by Ziman's formula, which at 77 K lay 10 to 80% above the full Boltzmann equation in our tests.", "The wire is a square one along a, the best of three directions at right angles, whose walls scatter every electron diffusely. Wires in other directions may differ: in our two tests on cubic metals, they gave up to 7% more in NiAl, and about twice as much in ReO₃.", "The mean free path isn't scaled to the converged plasma energy, and its convergence with the mesh for the Fermi surface wasn't checked. With an eighth of the points on the mesh for the Fermi surface, the resistivity comes out within 1%, and changes by up to 4% along single directions, and the wire's differs by under 1%. The full mesh's density of states is within 3% of the converged one. The phonons' own mesh wasn't refined. The phonons were calculated directly at none of the wavevectors that would double the primitive cell, so an instability there could be missed."]}, "run_times": {"this_property": ["r²SCAN single point, 2 runs (10 atoms): 7 s (36 k-points) and 21 s (384 k-points) on 4 vCPUs (Intel Xeon).", "r²SCAN relaxation (10 atoms, 192 k-points, 2 steps): 13 s on 16 vCPUs (Intel Xeon).", "r²SCAN DFPT electron–phonon coupling with its ground state, Boltzmann resistivity and Eliashberg equations (10 atoms, 243 k-points, 9-point q-mesh, 4,608-point fine k- and q-mesh): 23 min on 60 vCPUs (Intel Xeon).", "Together these used 23 vCPU-hours."]}}